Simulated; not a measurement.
{"formula": "Ba2ZrTiN4", "space_group": "P4mm", "property": "band gap under pressure", "method": {"name": "r²SCAN, from cells of slightly less and more volume with the shape and atoms relaxed, at 0 K", "program": "dft", "known_error": "In our tests of r²SCAN on nine mostly stiff crystals without moments, the gap's dE/d ln V was on average 1.0 eV from the measured one and its dE/dP 7 meV per GPa, though a soft crystal's error per GPa can be many times that."}, "notes": ["The remaining notes are on the crystal's structure and ground state.", "The gap in r²SCAN is typically 20 to 30% too narrow, by our tests."], "values": {"gap_slope_with_pressure_meV_per_GPa": -10.0, "gap_slope_with_log_volume_eV": 1.04, "least_direct_gap_slope_with_log_volume_eV": 1.02, "hydrostatic_bulk_modulus_GPa": 104}, "structure": {"cell": {"a": 4.066, "c": 8.283}, "sites": [["Ba", "1a", 0, 0, 0], ["Ba", "1b", 0.5, 0.5, 0.3191], ["Zr", "1a", 0, 0, 0.5948], ["Ti", "1b", 0.5, 0.5, 0.7635], ["N", "1a", 0, 0, 0.3531], ["N", "1b", 0.5, 0.5, 0.9816], ["N", "2c", 0.5, 0, 0.6924]], "relaxed_in": "r²SCAN", "starting_structure": "a calculated one from the Open Quantum Materials Database"}, "ground_state": {"method": "r²SCAN", "program": "dft", "energy_above_hull_meV_per_atom": 8, "band_gap_eV": 1.19, "magnetic_order": "none"}, "notes_on_the_results": {"notes": ["With 2% less and more volume (steps of 0.02 in ln V), and the shape and atoms relaxed, the pressure changes by +2.20 and −1.94 GPa, which is a bulk modulus of 104 GPa. Each 1% of volume changes a by 0.21% and c by 0.58%.", "The r²SCAN gap changes by −22 meV when squeezed and by +20 meV when stretched, so dE/d ln V is 1.04 eV and dE/dP is −10.0 meV per GPa.", "The gap stays direct, so the least direct gap has nearly the same slope."]}, "run_times": {"this_property": ["r²SCAN relaxation in a fixed cell, 7 runs (8 atoms, 294 k-points): from 19 s (3 steps) to 37 s (6 steps) on 4 vCPUs (AMD EPYC), summing to 3.1 min.", "r²SCAN single point with band energies, 3 runs (8 atoms, 64 k-points, bands at 25 k-points): 8 s each on 4 vCPUs (AMD EPYC), summing to 24 s.", "Together these used 14 vCPU-minutes."]}}